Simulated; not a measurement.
{"fragment": "cyclo[C(CH2CH3)CH2CH2CH2CH2CH]", "formula": "C8H14", "face": "Ru(10-11)", "about": "Part of a network of reactions for the thermal atomic layer deposition of Ru on itself. The slab was cut from the crystal at rev-vdW-DF2's lattice (a = 2.711, c = 4.276 Å), and is 6.5 Å thick, with its lowest 50% of atoms held. In rev-vdW-DF2 its surface energy is 10% above that of the lowest face that was tried, (0001). In rev-vdW-DF2's tests of this slab with Cl, CO and an adatom, a finer k-mesh than the energies' moved an energy of adsorption by up to 0.02 eV (1.0%), a wider cell (where the site was the same) by 0.008 eV (0.4%), and more held layers by 0.09 eV (4.8%), where the percentages are of those energies' mean size.", "method": "Plane-wave PAW DFT. rev-vdW-DF2 made the structures and vibrations, from starts that learned potentials proposed, and r²SCAN+rVV10, optB88-vdW and RPBE are single points on those structures. optB88-vdW is close kin to rev-vdW-DF2, so their agreement shows little, and RPBE has no dispersion, so it binds large fragments too weakly. A star marks what is adsorbed. Each fragment is alone in its cell on a clean face, where a film that grows is crowded and rough. Energies are electronic, with no zero-point energy unless they say so. The slab is Ru56, with its lowest 28 atoms held, in a cell of 0.93 nm² by 25 Å, with a dipole correction. Its k-mesh is 2×2 shifted for structures and 3×3 for energies, which are extrapolated from a Gaussian smearing of 0.2 eV. Each energy had a search for lower electronic states. rev-vdW-DF2's also tested for a magnet, and the other methods have spin only where it found one. Free molecules and solids were relaxed in rev-vdW-DF2 too, in cells and meshes of their own, and each method has one cutoff for them and the slab. Atoms count as bonded within 1.22 times the sum of their covalent radii plus 0.1 Å, and hollows of different stacking aren't told apart. Wavenumbers are with the slab held still, so by the reduced mass the stretch of a bond to one of its atoms is too low, by up to about half where that atom is much the lighter.", "search": "The learned potential PET-MAD relaxed 112 starts, which were made by docking it at random sites. It then tried 96 changes to the lowest. Another learned potential relaxed 144 more starts. DFT relaxed 5 of the proposed structures.", "known_errors": ["Against 9 binding energies of H, O and small molecules on Ru, Rh and Ir, derived from measurements, the mean absolute error was 0.33 eV (29% of the mean size) in rev-vdW-DF2, 0.49 (43%) in r²SCAN+rVV10, 0.33 (29%) in optB88-vdW and 0.29 (25%) in RPBE. In rev-vdW-DF2, all of them were too strong. RPBE's error is mostly that of NH₃ and two alkanes, which it binds too weakly or not at all. In rev-vdW-DF2, 7 differences between them of over 0.2 eV (0.61 on average) were 25% off, and 100% had the right sign. So rev-vdW-DF2 missed our pass mark (0.2 eV and 25%, with differences under 50% off and 85% right in sign). Trends between faces are barely tested. No measured case had a halogen, a precursor or a large ligand, or was on Mo or a compound.", "A random 75 early fragments were searched again, about three times as hard and from another seed. In rev-vdW-DF2 that found a state over 0.1 eV lower (3% of a mean formation energy) in 6 of them, by at most 0.8 eV. The larger ones among them had had about 50 to 65 starts on PET-MAD, where later ones have 112."], "first_starts_that_became_something_else_on_PET-MAD": {"cyclo[C(CH2CH3)CCH2CH2CH2CH2]* + H*": 3}, "adsorption_energy_eV": {"reaction": "cyclo[C(CH2CH3)CH2CH2CH2CH2CH](g) → cyclo[C(CH2CH3)CH2CH2CH2CH2CH]*", "rev-vdW-DF2": -1.63, "r²SCAN+rVV10": -2.01, "optB88-vdW": -1.53, "RPBE": 0.25, "range": "2.26 eV, 167% of their mean size (0.48 eV without RPBE)", "signs": "differ, but only by RPBE's"}, "formation_energy_eV": {"reaction": "8 CH4(g) → cyclo[C(CH2CH3)CH2CH2CH2CH2CH]* + 9 H2(g)", "rev-vdW-DF2": 4.7, "r²SCAN+rVV10": 5.18, "optB88-vdW": 4.79, "RPBE": 7.75, "range": "3.05 eV, 54% of their mean size (0.48 eV without RPBE)", "signs": "agree"}, "desorption": {"about": "Whole, by detailed balance with an ideal gas, assuming that every collision sticks with no barrier, on 15 sites a nm². It may react sooner. The adsorbate's atoms vibrate harmonically on a rigid slab, with imaginary modes and those under 50 cm⁻¹ raised to that, which understates the entropy of what is loosely bound.", "°C": [200, 300, 400], "rev-vdW-DF2_zero_point_change_on_adsorbing_eV": -0.1, "free_energy_of_adsorption_at_10_Pa_eV": {"rev-vdW-DF2": [-0.34, -0.05, 0.23], "r²SCAN+rVV10": [-0.72, -0.43, -0.15], "optB88-vdW": [-0.24, 0.04, 0.32]}, "log10_rate_constant_per_s": {"rev-vdW-DF2": [0.3, 3.4, 5.5], "r²SCAN+rVV10": [-3.7, 0.1, 2.7], "optB88-vdW": [1.3, 4.2, 6.2], "range": [5.0, 4.1, 3.5]}, "unbound_at_this_structure_or_too_weakly_bound_for_a_rate_in": ["RPBE"]}, "in_rev-vdW-DF2": {"bonded": "H to 1 Ru (×3); C to 1 Ru (×2); C to 2 Ru", "bonds_to_the_slab_Å": {"H6–Ru(s)": [1.96], "C8–Ru(s)": [2.15], "C9–Ru(s)": [2.27, 2.41], "H10–Ru(s)": [2.0], "C11–Ru(s)": [2.5], "H12–Ru(s)": [1.87]}, "own_bonds_Å": {"C1–C5": 1.54, "C5–H6": 1.14, "C5–C8": 1.52, "C8–C9": 1.47, "C9–H10": 1.15, "C9–C11": 1.52, "C11–H12": 1.17, "C11–C14": 1.54, "C14–C17": 1.52, "C8–C20": 1.53, "C17–C20": 1.53}, "bader_charge_e": -0.23, "bader_charges_e": {"C1": 0.02, "C5": 0.03, "C8": -0.1, "C9": -0.23, "C11": -0.01, "C14": 0.05, "C17": 0.04, "C20": 0.04}, "work_function_eV": {"clean": 5.2, "with_it": 3.89}, "d_band_centre_of_the_bonded_atoms_when_clean_eV": -1.38, "largest_move_of_a_slab_atom_Å": 0.12, "wavenumbers_cm-1": "52 59 65 111 133 147 179 203 222 254 322 331 362 433 460 555 579 691 744 763 841 858 871 908 942 981 1014 1027 1041 1048 1078 1119 1128 1146 1167 1239 1241 1258 1271 1289 1305 1313 1326 1329 1345 1368 1412 1421 1431 1437 1442 1559 2214 2429 2448 2862 2878 2910 2935 2939 2941 2967 2970 2971 3003 3011", "poses_and_their_eV_above_it_on_the_structures_mesh": [["H to 1 Ru (×3); C to 1 Ru (×2); C to 2 Ru", 0.0], ["H to 1 Ru; C to 1 Ru; C to 2 Ru", 0.02], ["H to 1 Ru (×3); C to 1 Ru; C to 2 Ru", 0.04], ["C to 1 Ru; C to 2 Ru; H to 1 Ru", 0.07], ["C to 1 Ru (×2); C to 2 Ru; H to 1 Ru", 0.07]], "structure_Å": "C1 0.00 0.00 3.72; H2 -0.46 -0.99 3.60; H3 0.63 -0.02 4.62; H4 -0.80 0.73 3.89; C5 0.82 0.38 2.48; H6 0.02 0.38 1.66; H7 1.19 1.41 2.56; C8 1.97 -0.57 2.18; C9 1.62 -1.94 1.80; H10 0.48 -2.07 1.76; C11 2.26 -3.15 2.47; H12 2.97 -3.82 1.84; H13 1.48 -3.85 2.79; C14 3.19 -2.77 3.64; H15 2.56 -2.53 4.51; H16 3.81 -3.64 3.91; C17 4.06 -1.56 3.29; H18 4.80 -1.37 4.08; H19 4.63 -1.77 2.36; C20 3.17 -0.34 3.10; H21 2.77 -0.05 4.10; H22 3.75 0.53 2.74; Ru(s) 0.32 0.60 -0.27; Ru(s) 2.57 -0.75 0.12; Ru(s) 0.34 -2.16 -0.24; Ru(s) 2.60 -3.54 0.03"}, "run_times": ["a search for a fragment's poses with the learned potential PET-MAD (78 atoms): 476 s on 16 vCPUs (AMD EPYC).", "relaxations with a learned potential, and not DFT (78 atoms): 15 s on one shared H100.", "rev-vdW-DF2 relaxation of a slab, 6 runs (56 to 78 atoms): 27 to 307 s each on 16 vCPUs (AMD EPYC, Intel Xeon).", "rev-vdW-DF2 single point on a slab, with a search for lower electronic states, 4 runs (56 to 78 atoms): 19 to 419 s each on 16 vCPUs (AMD EPYC, Intel Xeon).", "r²SCAN+rVV10 single point on a slab, with a search for lower electronic states, 2 runs (56 to 78 atoms): 107 to 144 s each on 16 vCPUs (AMD EPYC).", "optB88-vdW single point on a slab, with a search for lower electronic states, 2 runs (56 to 78 atoms): 68 to 84 s each on 16 vCPUs (Intel Xeon).", "RPBE single point on a slab, with a search for lower electronic states, 2 runs (56 to 78 atoms): 29 to 48 s each on 16 vCPUs (AMD EPYC, Intel Xeon).", "rev-vdW-DF2 force constants of an adsorbate by finite differences in the DFT code, 4 runs (78 atoms): 393 to 1,007 s each on 16 vCPUs (AMD EPYC, Intel Xeon)."]}